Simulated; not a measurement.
{"material": "amorphous Mg₁O₀.₇₃N₀.₁₈ on Si", "family": "amorphous insulators on silicon, germanium and other cubic channels", "design": {"channel": "Si", "host": "Mg", "guest": null, "share": 0.2, "nitrogen": 0.2}, "what": "one periodic stack of amorphous Mg₁O₀.₇₃N₀.₁₈ and Si(001), with two interfaces", "formula": "Mg80N18O69Si88", "method": "A stack is periodic, with two abrupt interfaces on Si(001), and has no native oxide, interlayer, hydrogen or fixed charge. The insulator has just enough extra anions to take the electrons of the faces' cut bonds. The insulator was melted and quenched between the faces by the learned potential PET-MAD, with every mass set to 25 u, under restraints that keep the channel whole, its back bonds free of anions, the anions apart and the film unpolarised. Then r²SCAN relaxed it for up to about eight steps at one k-point, with the channel's inner planes held, and lined up the two sides by the potentials at their atoms. The insulator's edges are medians over 6 cells of the glass alone, which PET-MAD quenched and r²SCAN relaxed. They are from PBE0 with 1/ε∞ of exact exchange, in one snapshot of PET-MAD's zero-point and 300 K vibrations. The channel's edges are HSE06's at r²SCAN's lattice, with the valence edge raised as spin–orbit coupling raises r²SCAN's. The code is our DFT code, but for the channel's lattice and spin–orbit shift and the glass's ε∞, which are VASP's.", "check_against_measurements": {"summary": "This method failed its check, against internal photoemission from one group on 12 channels and photoemission from seven groups on silicon. Between channels, a change in the insulator's conduction edge over the channel's valence edge was 0.68 eV off (root mean square), where 0.5 was allowed and predicting no change gives 0.70. A change of insulator was 0.69 eV off for electrons, against 0.64, and 0.87 for holes, against 0.92. Without silica, both were about twice as far off as predicting no change. Against internal photoemission, the conduction edges of insulators other than silica lay 0.5 eV too low on silicon, on average, and 0.5 eV too high on germanium. Barriers for holes were 0.7 eV too high on average, and Al₂O₃'s and HfO₂'s on silicon 0.9 to 2.3 eV too high. Nine of the alloy channels weren't compared, SiGe among them. The channel's gap, which the barrier for electrons subtracts, is unchecked, as are the density, the permittivity and the bonds.", "properties": {}}, "caveats": ["The potential feels no long-range field, and it sets where the ions near the interface end up, and so the interface's dipole. Melting eight pairs again in r²SCAN moved their mean barriers by up to 0.7 eV, and the standard errors leave that out.", "A stack has a gap if r²SCAN gives it over 0.3 eV at its one k-point. The others are averaged in, and the mean is unsound if they are the majority.", "By our own rule, a cell is partly crystallised if its cations' strongest Bragg peak is over half a perfect crystal's. Glassy ones have 0.15 to 0.4 of it, and some lie between.", "The hybrid's gaps of these glasses can miss those of real films by about 2 eV either way. Silica's is 9.9 eV against a measured 8.9 (Afanas'ev and Stesmans, 2000)."], "against_photoemission": "This very pair wasn't compared. In the check's MgO on Si, the insulator's conduction edge over the channel's valence edge is 0.80 eV below one group's measured value, and the barrier for holes is 0.31 eV above what follows from that group's gap of the insulator. Nitrogen moves the valence edge, and this design may miss by another amount.", "this_stack": {"electron_barrier_ev": 0.508, "hole_barrier_ev": 2.194, "r2scan_gap_at_one_k_point_ev": 1.002}, "mean_of_all_stacks": {"electron_barrier_ev": 0.658, "hole_barrier_ev": 2.044, "percent_with_a_gap": 90.0}, "partly_crystallised": false, "strongest_bragg_peak_of_the_cations": 0.288, "mean_atom_of_the_channel_faces": {"bonds_to_insulator_anions": 2.0, "bonds_to_insulator_cations": 0.25, "bonds_along_the_face": 0.0, "share_with_under_four_bonds": 0.0}, "largest_force_left_ev_angstrom": 0.033, "quench_ps": 14.4, "structure_from_learned_potential": {"lattice_angstrom": [[10.88, 0.0, 0.0], [0.0, 10.88, 0.0], [0.0, 0.0, 32.061]], "sites_fractional": [["Si", 0.9895, 0.9663, 0.4261], ["Si", 0.2662, 0.2822, 0.4311], ["Si", 0.9794, 0.4795, 0.4253], ["Si", 0.2636, 0.7754, 0.4249], ["Si", 0.4691, 0.988, 0.4214], ["Si", 0.7727, 0.2709, 0.4275], ["Si", 0.4825, 0.4817, 0.4278], ["Si", 0.7669, 0.7722, 0.4328], ["Si", 0.1305, 0.3826, 0.3834], ["Si", 0.3625, 0.1328, 0.3814], ["Si", 0.123, 0.8698, 0.379], ["Si", 0.3767, 0.6273, 0.3857], ["Si", 0.6292, 0.3784, 0.3834], ["Si", 0.8737, 0.1175, 0.3857], ["Si", 0.6261, 0.8766, 0.3865], ["Si", 0.8625, 0.6219, 0.3858], ["Si", 0.0026, 0.2476, 0.3424], ["Si", 0.2474, 0.0007, 0.3386], ["Si", 0.9933, 0.7423, 0.3404], ["Si", 0.2526, 0.5055, 0.3403], ["Si", 0.5011, 0.2518, 0.3408], ["Si", 0.7486, 0.9999, 0.341], ["Si", 0.5033, 0.7496, 0.3419], ["Si", 0.7475, 0.5006, 0.3395], ["Si", 0.125, 0.125, 0.2969], ["Si", 0.375, 0.375, 0.2969], ["Si", 0.125, 0.625, 0.2969], ["Si", 0.375, 0.875, 0.2969], ["Si", 0.625, 0.125, 0.2969], ["Si", 0.875, 0.375, 0.2969], ["Si", 0.625, 0.625, 0.2969], ["Si", 0.875, 0.875, 0.2969], ["Si", 0.0, 0.0, 0.2545], ["Si", 0.25, 0.25, 0.2545], ["Si", 0.0, 0.5, 0.2545], ["Si", 0.25, 0.75, 0.2545], ["Si", 0.5, 0.0, 0.2545], ["Si", 0.75, 0.25, 0.2545], ["Si", 0.5, 0.5, 0.2545], ["Si", 0.75, 0.75, 0.2545], ["Si", 0.125, 0.375, 0.2121], ["Si", 0.375, 0.125, 0.2121], ["Si", 0.125, 0.875, 0.2121], ["Si", 0.375, 0.625, 0.2121], ["Si", 0.625, 0.375, 0.2121], ["Si", 0.875, 0.125, 0.2121], ["Si", 0.625, 0.875, 0.2121], ["Si", 0.875, 0.625, 0.2121], ["Si", 0.0, 0.25, 0.1697], ["Si", 0.25, 0.0, 0.1697], ["Si", 0.0, 0.75, 0.1697], ["Si", 0.25, 0.5, 0.1697], ["Si", 0.5, 0.25, 0.1697], ["Si", 0.75, 0.0, 0.1697], ["Si", 0.5, 0.75, 0.1697], ["Si", 0.75, 0.5, 0.1697], ["Si", 0.125, 0.125, 0.1273], ["Si", 0.375, 0.375, 0.1273], ["Si", 0.125, 0.625, 0.1273], ["Si", 0.375, 0.875, 0.1273], ["Si", 0.625, 0.125, 0.1273], ["Si", 0.875, 0.375, 0.1273], ["Si", 0.625, 0.625, 0.1273], ["Si", 0.875, 0.875, 0.1273], ["Si", 0.0002, 0.0032, 0.0848], ["Si", 0.2499, 0.2506, 0.0837], ["Si", 0.9998, 0.501, 0.0836], ["Si", 0.2519, 0.7507, 0.0865], ["Si", 0.5009, 0.002, 0.0839], ["Si", 0.7497, 0.2526, 0.0855], ["Si", 0.501, 0.502, 0.0844], ["Si", 0.7495, 0.7507, 0.0844], ["Si", 0.131, 0.3785, 0.0406], ["Si", 0.3788, 0.1324, 0.0406], ["Si", 0.1335, 0.8819, 0.0449], ["Si", 0.383, 0.6353, 0.0436], ["Si", 0.631, 0.3825, 0.0422], ["Si", 0.8795, 0.1337, 0.0433], ["Si", 0.6336, 0.8802, 0.0418], ["Si", 0.8739, 0.6314, 0.0408], ["Si", 0.9839, 0.2743, 0.9992], ["Si", 0.2736, 0.984, 0.0005], ["Si", 0.0255, 0.7428, 0.0039], ["Si", 0.2408, 0.5307, 0.0021], ["Si", 0.5277, 0.2418, 0.9997], ["Si", 0.7427, 0.025, 0.0006], ["Si", 0.4945, 0.7742, 0.9993], ["Si", 0.7725, 0.4855, 0.9982], ["Mg", 0.679, 0.9822, 0.7914], ["O", 0.7308, 0.2455, 0.5708], ["Mg", 0.8213, 0.3763, 0.5023], ["Mg", 0.3161, 0.7855, 0.5217], ["Mg", 0.6473, 0.1139, 0.6055], ["Mg", 0.2596, 0.2304, 0.8436], ["Mg", 0.136, 0.6271, 0.9305], ["O", 0.5581, 0.5074, 0.8013], ["Mg", 0.1812, 0.1775, 0.9291], ["N", 0.055, 0.0093, 0.4707], ["O", 0.7364, 0.7696, 0.5839], ["Mg", 0.4983, 0.333, 0.8007], ["O", 0.5409, 0.7429, 0.8522], ["O", 0.5628, 0.2519, 0.8521], ["Mg", 0.902, 0.1194, 0.9189], ["Mg", 0.1037, 0.4076, 0.5022], ["O", 0.7806, 0.8255, 0.7894], ["Mg", 0.7106, 0.5997, 0.7172], ["Mg", 0.1872, 0.6861, 0.8368], ["Mg", 0.6659, 0.3727, 0.6657], ["O", 0.2988, 0.9743, 0.5291], ["O", 0.761, 0.4978, 0.8685], ["O", 0.3299, 0.761, 0.6965], ["Mg", 0.6519, 0.6303, 0.9071], ["Mg", 0.7794, 0.8744, 0.532], ["O", 0.7849, 0.7636, 0.8879], ["O", 0.2465, 0.4231, 0.5382], ["Mg", 0.6704, 0.4149, 0.5733], ["Mg", 0.8826, 0.1862, 0.6666], ["Mg", 0.6254, 0.3782, 0.8944], ["Mg", 0.4672, 0.0945, 0.8539], ["O", 0.5645, 0.5029, 0.6967], ["Mg", 0.1009, 0.0549, 0.8439], ["O", 0.0203, 0.2198, 0.9531], ["O", 0.1194, 0.6266, 0.9962], ["Mg", 0.1382, 0.8883, 0.7757], ["O", 0.3001, 0.4845, 0.6321], ["Mg", 0.9397, 0.9874, 0.733], ["Mg", 0.2356, 0.0369, 0.4722], ["Mg", 0.4325, 0.1154, 0.7622], ["O", 0.2872, 0.1969, 0.5971], ["O", 0.7435, 0.0125, 0.8479], ["N", 0.3173, 0.5014, 0.7267], ["N", 0.2655, 0.7718, 0.8964], ["Mg", 0.4457, 0.3468, 0.7051], ["O", 0.6075, 0.0027, 0.5532], ["Mg", 0.1337, 0.201, 0.6319], ["N", 0.0544, 0.792, 0.7296], ["O", 0.9043, 0.8405, 0.4405], ["N", 0.7035, 0.2444, 0.4737], ["O", 0.0706, 0.0561, 0.5839], ["O", 0.6259, 0.1266, 0.9931], ["Mg", 0.7504, 0.4503, 0.8078], ["O", 0.0202, 0.5163, 0.6812], ["Mg", 0.9879, 0.2367, 0.7989], ["O", 0.7314, 0.5184, 0.9508], ["Mg", 0.6402, 0.8827, 0.8778], ["Mg", 0.9126, 0.1914, 0.5722], ["O", 0.4858, 0.7397, 0.5387], ["O", 0.5359, 0.7244, 0.9533], ["Mg", 0.7522, 0.883, 0.6382], ["Mg", 0.9294, 0.7112, 0.7732], ["Mg", 0.2681, 0.2429, 0.536], ["Mg", 0.077, 0.7381, 0.5847], ["Mg", 0.3634, 0.1261, 0.6589], ["O", 0.724, 0.7615, 0.4818], ["N", 0.9018, 0.3534, 0.4427], ["N", 0.0504, 0.0552, 0.7819], ["O", 0.5703, 0.733, 0.748], ["Mg", 0.652, 0.6946, 0.8026], ["Mg", 0.5212, 0.2342, 0.4672], ["O", 0.0127, 0.7828, 0.9538], ["N", 0.7402, 0.0317, 0.7316], ["O", 0.2702, 0.2973, 0.8994], ["Mg", 0.1857, 0.5209, 0.5843], ["O", 0.9684, 0.7868, 0.5355], ["O", 0.0711, 0.3347, 0.7548], ["O", 0.0037, 0.7392, 0.8308], ["O", 0.0288, 0.5473, 0.4693], ["Mg", 0.9636, 0.7017, 0.6803], ["Mg", 0.014, 0.9715, 0.5306], ["O", 0.9911, 0.974, 0.8877], ["N", 0.2502, 0.5053, 0.8331], ["O", 0.2388, 0.2458, 0.6842], ["N", 0.3945, 0.3622, 0.4458], ["Mg", 0.6169, 0.6387, 0.5098], ["Mg", 0.4206, 0.4235, 0.5135], ["Mg", 0.873, 0.8623, 0.9281], ["Mg", 0.933, 0.4355, 0.7295], ["Mg", 0.0293, 0.7288, 0.4794], ["Mg", 0.3878, 0.3946, 0.9265], ["Mg", 0.5642, 0.844, 0.5821], ["O", 0.5014, 0.0543, 0.4654], ["O", 0.3364, 0.2511, 0.7903], ["Mg", 0.2257, 0.675, 0.7399], ["N", 0.2841, 0.5209, 0.9528], ["O", 0.8818, 0.3821, 0.985], ["O", 0.8539, 0.0371, 0.5341], ["Mg", 0.2336, 0.412, 0.777], ["O", 0.5221, 0.5371, 0.4735], ["O", 0.2095, 0.7452, 0.4716], ["O", 0.496, 0.9895, 0.8033], ["Mg", 0.8608, 0.6362, 0.5594], ["O", 0.4968, 0.7086, 0.6292], ["Mg", 0.7108, 0.1323, 0.5225], ["Mg", 0.4615, 0.0534, 0.5246], ["O", 0.551, 0.252, 0.7482], ["O", 0.8085, 0.3164, 0.7007], ["Mg", 0.4159, 0.6255, 0.5817], ["Mg", 0.931, 0.4552, 0.6299], ["O", 0.7465, 0.4841, 0.6249], ["Mg", 0.8832, 0.8856, 0.8397], ["O", 0.7711, 0.2489, 0.9051], ["Mg", 0.866, 0.4161, 0.9176], ["O", 0.008, 0.5688, 0.5881], ["Mg", 0.9007, 0.6255, 0.8657], ["Mg", 0.3977, 0.5993, 0.6705], ["N", 0.5275, 0.2376, 0.6529], ["Mg", 0.6375, 0.1204, 0.9298], ["Mg", 0.6749, 0.6491, 0.6321], ["Mg", 0.7318, 0.2212, 0.746], ["Mg", 0.4792, 0.5704, 0.7493], ["Mg", 0.3692, 0.9309, 0.9238], ["Mg", 0.4094, 0.3415, 0.6069], ["N", 0.2233, 0.0179, 0.9529], ["O", 0.4462, 0.2347, 0.5243], ["O", 0.8071, 0.2759, 0.7998], ["O", 0.9775, 0.2816, 0.6243], ["O", 0.2854, 0.0502, 0.8578], ["O", 0.4966, 0.4656, 0.5696], ["Mg", 0.5953, 0.0738, 0.6897], ["O", 0.3884, 0.8813, 0.9877], ["O", 0.8189, 0.0508, 0.6303], ["O", 0.582, 0.9552, 0.6387], ["Mg", 0.3913, 0.6505, 0.9241], ["N", 0.8248, 0.5592, 0.7653], ["Mg", 0.1914, 0.4345, 0.6835], ["O", 0.5162, 0.2824, 0.9501], ["Mg", 0.4314, 0.5712, 0.8424], ["O", 0.0754, 0.2378, 0.8535], ["O", 0.5006, 0.5146, 0.8977], ["N", 0.194, 0.2317, 0.475], ["O", 0.5228, 0.0011, 0.9024], ["O", 0.4352, 0.0073, 0.7127], ["Mg", 0.2455, 0.0172, 0.5857], ["O", 0.9744, 0.2971, 0.5251], ["O", 0.7509, 0.5224, 0.5311], ["Mg", 0.3791, 0.8596, 0.8377], ["Mg", 0.1257, 0.1756, 0.7284], ["Mg", 0.1418, 0.4144, 0.8749], ["O", 0.3521, 0.8974, 0.4388], ["O", 0.0121, 0.521, 0.9011], ["Mg", 0.7146, 0.8402, 0.7272], ["Mg", 0.1766, 0.8564, 0.6772], ["N", 0.7734, 0.7372, 0.6789], ["O", 0.2449, 0.6922, 0.5699], ["N", 0.287, 0.7846, 0.7901], ["Mg", 0.0058, 0.1945, 0.4742], ["N", 0.7855, 0.003, 0.9512], ["Mg", 0.9875, 0.9846, 0.6316], ["Mg", 0.7365, 0.1914, 0.8471], ["O", 0.042, 0.8169, 0.6373], ["Mg", 0.4332, 0.8673, 0.6598], ["Mg", 0.1301, 0.8908, 0.9181], ["O", 0.0263, 0.0806, 0.6846], ["Mg", 0.4207, 0.8477, 0.7486], ["O", 0.2871, 0.9653, 0.6414]]}, "structure_after_r2scan": {"lattice_angstrom": [[10.88, 0.0, 0.0], [0.0, 10.88, 0.0], [0.0, 0.0, 32.061]], "sites_fractional": [["Si", 0.987, 0.9631, 0.4245], ["Si", 0.2629, 0.2764, 0.4294], ["Si", 0.9783, 0.4773, 0.4235], ["Si", 0.2621, 0.7732, 0.4228], ["Si", 0.4689, 0.9849, 0.4195], ["Si", 0.7685, 0.2695, 0.4259], ["Si", 0.479, 0.4778, 0.4268], ["Si", 0.7644, 0.7704, 0.4307], ["Si", 0.1291, 0.3805, 0.3824], ["Si", 0.3617, 0.1307, 0.3807], ["Si", 0.1209, 0.8686, 0.3778], ["Si", 0.3757, 0.6244, 0.3849], ["Si", 0.6266, 0.3778, 0.3827], ["Si", 0.8709, 0.1158, 0.3852], ["Si", 0.6251, 0.8749, 0.3849], ["Si", 0.8604, 0.6197, 0.3851], ["Si", 0.0006, 0.2461, 0.3418], ["Si", 0.247, 0.9989, 0.3379], ["Si", 0.9912, 0.7408, 0.3396], ["Si", 0.2514, 0.5035, 0.3395], ["Si", 0.4997, 0.2508, 0.3401], ["Si", 0.7481, 0.9989, 0.34], ["Si", 0.5016, 0.7477, 0.341], ["Si", 0.7461, 0.4988, 0.3387], ["Si", 0.125, 0.125, 0.2969], ["Si", 0.375, 0.375, 0.2969], ["Si", 0.125, 0.625, 0.2969], ["Si", 0.375, 0.875, 0.2969], ["Si", 0.625, 0.125, 0.2969], ["Si", 0.875, 0.375, 0.2969], ["Si", 0.625, 0.625, 0.2969], ["Si", 0.875, 0.875, 0.2969], ["Si", 0.0, 0.0, 0.2545], ["Si", 0.25, 0.25, 0.2545], ["Si", 0.0, 0.5, 0.2545], ["Si", 0.25, 0.75, 0.2545], ["Si", 0.5, 0.0, 0.2545], ["Si", 0.75, 0.25, 0.2545], ["Si", 0.5, 0.5, 0.2545], ["Si", 0.75, 0.75, 0.2545], ["Si", 0.125, 0.375, 0.2121], ["Si", 0.375, 0.125, 0.2121], ["Si", 0.125, 0.875, 0.2121], ["Si", 0.375, 0.625, 0.2121], ["Si", 0.625, 0.375, 0.2121], ["Si", 0.875, 0.125, 0.2121], ["Si", 0.625, 0.875, 0.2121], ["Si", 0.875, 0.625, 0.2121], ["Si", 0.0, 0.25, 0.1697], ["Si", 0.25, 0.0, 0.1697], ["Si", 0.0, 0.75, 0.1697], ["Si", 0.25, 0.5, 0.1697], ["Si", 0.5, 0.25, 0.1697], ["Si", 0.75, 0.0, 0.1697], ["Si", 0.5, 0.75, 0.1697], ["Si", 0.75, 0.5, 0.1697], ["Si", 0.125, 0.125, 0.1273], ["Si", 0.375, 0.375, 0.1273], ["Si", 0.125, 0.625, 0.1273], ["Si", 0.375, 0.875, 0.1273], ["Si", 0.625, 0.125, 0.1273], ["Si", 0.875, 0.375, 0.1273], ["Si", 0.625, 0.625, 0.1273], ["Si", 0.875, 0.875, 0.1273], ["Si", 0.0012, 0.0015, 0.0846], ["Si", 0.2503, 0.2489, 0.0836], ["Si", 0.9999, 0.4995, 0.0833], ["Si", 0.2528, 0.7489, 0.0859], ["Si", 0.5005, 0.0009, 0.0835], ["Si", 0.7501, 0.2512, 0.0851], ["Si", 0.5013, 0.5012, 0.0841], ["Si", 0.7495, 0.7494, 0.0843], ["Si", 0.1298, 0.3748, 0.0401], ["Si", 0.3756, 0.1283, 0.0394], ["Si", 0.1318, 0.8779, 0.044], ["Si", 0.3815, 0.6309, 0.0422], ["Si", 0.6288, 0.3789, 0.0413], ["Si", 0.8776, 0.129, 0.0426], ["Si", 0.6312, 0.8758, 0.0412], ["Si", 0.8716, 0.628, 0.0402], ["Si", 0.9806, 0.2708, 0.9991], ["Si", 0.2715, 0.9774, 0.9991], ["Si", 0.0249, 0.7362, 0.0033], ["Si", 0.2393, 0.5249, 0.0009], ["Si", 0.5272, 0.2365, 0.9986], ["Si", 0.7404, 0.0195, 0.0003], ["Si", 0.4923, 0.7702, 0.9978], ["Si", 0.7705, 0.481, 0.9974], ["Mg", 0.6749, 0.9716, 0.79], ["O", 0.7251, 0.2387, 0.5708], ["Mg", 0.8203, 0.3789, 0.4993], ["Mg", 0.3126, 0.778, 0.5204], ["Mg", 0.6414, 0.106, 0.6045], ["Mg", 0.2561, 0.2183, 0.8431], ["Mg", 0.1313, 0.6183, 0.9294], ["O", 0.552, 0.4946, 0.7994], ["Mg", 0.1798, 0.1749, 0.9328], ["N", 0.0514, 0.0033, 0.4696], ["O", 0.7292, 0.7643, 0.5822], ["Mg", 0.4937, 0.3203, 0.7989], ["O", 0.5341, 0.7315, 0.8503], ["O", 0.5589, 0.2403, 0.8503], ["Mg", 0.8993, 0.1091, 0.9193], ["Mg", 0.102, 0.4001, 0.5002], ["O", 0.7732, 0.8134, 0.7884], ["Mg", 0.7028, 0.5892, 0.7155], ["Mg", 0.1813, 0.6749, 0.8356], ["Mg", 0.6576, 0.3624, 0.6639], ["O", 0.2964, 0.967, 0.5273], ["O", 0.7569, 0.4856, 0.8672], ["O", 0.3217, 0.7506, 0.6947], ["Mg", 0.6468, 0.6189, 0.9064], ["Mg", 0.7577, 0.8794, 0.5308], ["O", 0.7797, 0.7532, 0.8867], ["O", 0.2433, 0.4143, 0.537], ["Mg", 0.6673, 0.4092, 0.5715], ["Mg", 0.8773, 0.1783, 0.6641], ["Mg", 0.621, 0.3657, 0.8943], ["Mg", 0.4651, 0.0817, 0.852], ["O", 0.5559, 0.4923, 0.6946], ["Mg", 0.0951, 0.0455, 0.8424], ["O", 0.015, 0.2157, 0.9524], ["O", 0.1185, 0.6208, 0.9943], ["Mg", 0.1303, 0.8775, 0.7742], ["O", 0.2931, 0.4736, 0.6308], ["Mg", 0.9355, 0.9772, 0.7307], ["Mg", 0.2307, 0.0315, 0.4708], ["Mg", 0.4248, 0.1035, 0.7607], ["O", 0.2807, 0.1873, 0.5957], ["O", 0.7365, 0.001, 0.8468], ["N", 0.3091, 0.4919, 0.7253], ["N", 0.2594, 0.7624, 0.8947], ["Mg", 0.4343, 0.3333, 0.703], ["O", 0.6051, 0.9928, 0.551], ["Mg", 0.128, 0.1914, 0.6315], ["N", 0.0459, 0.784, 0.7276], ["O", 0.9021, 0.8371, 0.4381], ["N", 0.6997, 0.2465, 0.4725], ["O", 0.064, 0.0469, 0.5812], ["O", 0.6236, 0.1202, 0.9918], ["Mg", 0.7451, 0.4388, 0.8065], ["O", 0.0126, 0.5072, 0.6795], ["Mg", 0.9829, 0.2266, 0.7966], ["O", 0.7287, 0.5115, 0.9497], ["Mg", 0.633, 0.87, 0.8769], ["Mg", 0.9086, 0.1866, 0.5698], ["O", 0.4815, 0.7324, 0.5375], ["O", 0.5324, 0.7192, 0.9514], ["Mg", 0.7448, 0.8745, 0.6371], ["Mg", 0.9222, 0.7003, 0.772], ["Mg", 0.2649, 0.2342, 0.5344], ["Mg", 0.0737, 0.7297, 0.583], ["Mg", 0.3589, 0.1153, 0.6561], ["O", 0.7178, 0.7607, 0.4795], ["N", 0.8986, 0.3518, 0.4394], ["N", 0.0478, 0.0469, 0.779], ["O", 0.5632, 0.7205, 0.7462], ["Mg", 0.6443, 0.6825, 0.801], ["Mg", 0.5182, 0.2292, 0.465], ["O", 0.0086, 0.7746, 0.9529], ["N", 0.7353, 0.0206, 0.7296], ["O", 0.2658, 0.2862, 0.8987], ["Mg", 0.1794, 0.5108, 0.5831], ["O", 0.9678, 0.779, 0.5339], ["O", 0.0648, 0.3246, 0.7521], ["O", 0.9965, 0.7276, 0.8294], ["O", 0.0278, 0.542, 0.4679], ["Mg", 0.9562, 0.6928, 0.6784], ["Mg", 0.0039, 0.962, 0.5286], ["O", 0.9848, 0.9641, 0.886], ["N", 0.2466, 0.4953, 0.8317], ["O", 0.2372, 0.2358, 0.6832], ["N", 0.391, 0.3576, 0.4436], ["Mg", 0.6135, 0.6352, 0.508], ["Mg", 0.4172, 0.4162, 0.5122], ["Mg", 0.8653, 0.8503, 0.9283], ["Mg", 0.9254, 0.4256, 0.7277], ["Mg", 0.0286, 0.7234, 0.4782], ["Mg", 0.3839, 0.3856, 0.9255], ["Mg", 0.5552, 0.8357, 0.5819], ["O", 0.5056, 0.0482, 0.4636], ["O", 0.3304, 0.2404, 0.7889], ["Mg", 0.2187, 0.6654, 0.7384], ["N", 0.2803, 0.5131, 0.9511], ["O", 0.8809, 0.3793, 0.9839], ["O", 0.847, 0.0349, 0.5306], ["Mg", 0.2268, 0.402, 0.776], ["O", 0.5182, 0.5317, 0.4726], ["O", 0.2088, 0.7413, 0.4696], ["O", 0.4916, 0.9777, 0.8008], ["Mg", 0.8562, 0.6362, 0.5575], ["O", 0.4899, 0.6995, 0.6276], ["Mg", 0.7049, 0.1341, 0.5212], ["Mg", 0.4591, 0.0441, 0.5222], ["O", 0.5441, 0.2386, 0.7461], ["O", 0.8008, 0.3052, 0.6988], ["Mg", 0.4109, 0.6162, 0.58], ["Mg", 0.9246, 0.4479, 0.6279], ["O", 0.7401, 0.4757, 0.6237], ["Mg", 0.8749, 0.8715, 0.84], ["O", 0.7676, 0.238, 0.9041], ["Mg", 0.8625, 0.4062, 0.9172], ["O", 0.0016, 0.5616, 0.5864], ["Mg", 0.8954, 0.6138, 0.8649], ["Mg", 0.3904, 0.5891, 0.6691], ["N", 0.5212, 0.2266, 0.6507], ["Mg", 0.6337, 0.1081, 0.929], ["Mg", 0.6676, 0.64, 0.6306], ["Mg", 0.7258, 0.2095, 0.7444], ["Mg", 0.4719, 0.5576, 0.7477], ["Mg", 0.3628, 0.9235, 0.9219], ["Mg", 0.4046, 0.3316, 0.6054], ["N", 0.2179, 0.009, 0.9514], ["O", 0.4427, 0.2258, 0.5222], ["O", 0.8012, 0.2637, 0.7982], ["O", 0.9735, 0.2743, 0.6224], ["O", 0.283, 0.0365, 0.8549], ["O", 0.4925, 0.4566, 0.5685], ["Mg", 0.5878, 0.0648, 0.6889], ["O", 0.3873, 0.8777, 0.9855], ["O", 0.8133, 0.0411, 0.6285], ["O", 0.5742, 0.9465, 0.6369], ["Mg", 0.387, 0.6428, 0.9229], ["N", 0.8177, 0.5482, 0.7634], ["Mg", 0.1834, 0.4255, 0.6826], ["O", 0.5146, 0.275, 0.9485], ["Mg", 0.4274, 0.5586, 0.8413], ["O", 0.0717, 0.2296, 0.8504], ["O", 0.4971, 0.504, 0.8963], ["N", 0.1894, 0.2263, 0.4733], ["O", 0.5182, 0.9907, 0.9009], ["O", 0.428, 0.9958, 0.7109], ["Mg", 0.2391, 0.0092, 0.5836], ["O", 0.9685, 0.2935, 0.5228], ["O", 0.7472, 0.5199, 0.5296], ["Mg", 0.3684, 0.8496, 0.8369], ["Mg", 0.1222, 0.1651, 0.727], ["Mg", 0.1377, 0.404, 0.8737], ["O", 0.3507, 0.8954, 0.4361], ["O", 0.0081, 0.5109, 0.8997], ["Mg", 0.7093, 0.8293, 0.7261], ["Mg", 0.1706, 0.8467, 0.6754], ["N", 0.7664, 0.7278, 0.6771], ["O", 0.2401, 0.6817, 0.5677], ["N", 0.279, 0.7744, 0.7884], ["Mg", 0.0003, 0.1878, 0.4728], ["N", 0.7815, 0.9942, 0.9505], ["Mg", 0.982, 0.9754, 0.6292], ["Mg", 0.7334, 0.1804, 0.8463], ["O", 0.0362, 0.8078, 0.6355], ["Mg", 0.4264, 0.8576, 0.6591], ["Mg", 0.1238, 0.8819, 0.9171], ["O", 0.0233, 0.0738, 0.6816], ["Mg", 0.4146, 0.8374, 0.7481], ["O", 0.2813, 0.9544, 0.6388]]}, "definitions": "The barrier for holes is the channel's valence edge less the insulator's, and that for electrons is the insulator's conduction edge less the channel's. By our own rule, the glass's valence edge passes over one filled level for every 20 anions, which in oxides usually puts it 0.2 to 0.7 eV under the highest, and with nitrogen can put it further. Its conduction edge passes over up to as many empty levels that are spread over fewer than ten atoms.", "run_times": ["r²SCAN and HSE06 on the channel's crystal in our DFT code (8 atoms): 26 s on 16 vCPUs (Intel Xeon).", "melt, quench and vibrations of the glass with PET-MAD, 6 runs (136 atoms): 2,658 to 3,147 s each on 4 vCPUs (AMD EPYC).", "r²SCAN relaxation of the glass in our DFT code, 6 runs (136 atoms): 67 to 724 s each on 16 vCPUs (AMD EPYC, Intel Xeon).", "levels of the glass in our DFT code, once with HSE06 and twice with dielectric-dependent PBE0, 6 runs (136 atoms): 313 to 885 s each on 16 vCPUs (AMD EPYC, Intel Xeon).", "melt and quench of the insulator on the channel with PET-MAD, 10 runs (255 atoms): 695 to 2,372 s each on 16 vCPUs (AMD EPYC, Intel Xeon).", "r²SCAN relaxation of the stack in our DFT code, 10 runs (255 atoms): 102 to 274 s each on 16 vCPUs (AMD EPYC, Intel Xeon)."]}